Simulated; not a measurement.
{"formula": "MnInGaO4", "space_group": "Imma", "property": "effective masses", "method": {"name": "r²SCAN+U without spin–orbit coupling or phonons, as the bare bands' conductivity masses, averaged over each edge's carriers at 300 K", "program": "The DFT code and BoltzTraP2 26.3.1", "known_error": "We have no test on magnets, whose masses depend strongly on the functional and the U."}, "notes": ["A carrier's mass is the harmonic mean over directions.", "The distance to the next band is the least at one k-point, among the states within 0.1 eV of the edge.", "Spin–orbit coupling on its heavy atoms can change the masses markedly.", "The moments are held in their order, which a real crystal may have lost at 300 K. Another order, even of nearly the same energy, can halve or double a heavy mass.", "Values are capped at 50 mₑ. A heavier mass is only rough, and the interpolation's noise can make it far too light.", "These masses can depend strongly on the U, and with the same U two codes differed by a quarter in one of our tests. Real carriers in such a crystal may hop as small polarons, which are left out.", "The remaining notes are on the crystal's structure and ground state.", "In our tests on oxides of divalent Mn or Ni, the gap in r²SCAN with a U was mostly too narrow, by up to 1.8 eV.", "r²SCAN+U can choose the wrong magnetic order, or give one to a crystal that really has none."], "caution": "Some of these results are doubtful; see the notes after them.", "values": {"electron_mass_mₑ": 0.26, "electron_masses_by_direction_mₑ": {"along a": 0.25, "along c": 0.26, "along b": 0.27}, "electron_density_of_states_mass_mₑ": 0.26, "effective_density_of_conduction_states_at_300_K_per_cm3": 3.3e+18, "distance_to_the_next_conduction_band_of_its_spin_eV": 2.51, "hole_mass_mₑ": 1.9, "hole_masses_by_direction_mₑ": {"along b": 1.1, "along a": 1.5, "along c": "over 50"}, "hole_density_of_states_mass_mₑ": 4.4, "effective_density_of_valence_states_at_300_K_per_cm3": 2.3e+20, "distance_to_the_next_valence_band_of_its_spin_eV": 0.0}, "structure": {"cell": {"a": 6.041, "b": 6.292, "c": 8.705}, "sites": [["Mn", "4c", 0.25, 0.25, 0.25], ["In", "4a", 0, 0, 0], ["Ga", "4e", 0, 0.25, 0.633], ["O", "8h", 0, -0.001, 0.2484], ["O", "8i", 0.2494, 0.25, 0.9986]], "relaxed_in": "r²SCAN+U (U = 1.7 eV on Mn)", "starting_structure": "a calculated one from the Alexandria database"}, "ground_state": {"method": "r²SCAN+U", "program": "dft", "energy_above_hull_meV_per_atom": 52, "magnetic_order": "antiferromagnetic"}, "notes_on_the_results": {"notes": ["Holes: 1.12 mₑ along b, 1.52 along a and 330 along c, with a harmonic mean of 1.93. Their density-of-states mass, with all bands and valleys, is 4.43 mₑ. At the edge's own wavevector, the next band of its spin lies 0.02 eV lower. Among the states within 0.1 eV of the edge, that vertical distance falls to zero.", "The gap of these bands, 0.52 eV, is well under HSE06's, 1.44, so a light band's mass is probably too light.", "The real crystal may be a metal, without these band edges.", "The magnetic cell is twice as large as the crystal's primitive cell. That folds the bands, so the next band can be the same one, brought from another wavevector."]}, "run_times": {"this_property": ["r²SCAN+U single point with band energies, 7 runs (28 atoms, 120 k-points, spin-polarised): from 14 s (bands at 1 k-point) to 73 s (bands at 212 k-points) on 16 vCPUs (AMD EPYC), summing to 5.6 min.", "BoltzTraP2, band interpolation and Boltzmann transport (28 atoms, 10 bands, 464 irreducible k-points): 14 s on 4 vCPUs (AMD EPYC).", "Together these used 91 vCPU-minutes."]}}